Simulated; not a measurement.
{"formula": "C10H16ClN3O3", "space_group": "P-1", "property": "orbital make-up of the electronic states", "method": {"name": "r²SCAN+rVV10, with Löwdin's projections of the states", "program": "our DFT code", "known_error": "In our tests on 61 crystals, our DFT code and VASP agreed within 0.05 eV on a centre and 1 point on a share nine times in ten, but another choice of orbitals often changes a share by 10 to 60% of itself, and typically moves a centre by 0.1 eV, or by 0.3 for an early metal's d and 0.7 for a metal's p."}, "notes": ["Our DFT code projects the states on free atoms' orbitals, made orthogonal by Löwdin's method, and our own script averages over energy, so counts and shares are approximate.", "A shell's centre is the mean energy of the middle 80% of its filled states, over all its element's atoms, and its marks are the means around their 10% and 90% points. Its count includes its share of the bonds, so a formally empty shell has one too.", "What a shell has below the lowest energy that is counted, as in the 2s bands of N, O and F, is left out, so its count can be short.", "Energies are from the valence-band top, and states are counted down to −12 eV. A shell may have gaps between its marks, so its centre is a mean and needn't be a level. Weight in a distant band can pull a mark far out, and the centre too.", "The shares of the highest filled and the lowest empty state are means over any states that are degenerate with them. Those within 0.3 eV can differ, since a flatter band nearby can outweigh that state.", "The rest of the states lies in shells that aren't named, such as most elements' outer s, or in no orbital, as between the atoms."], "caution": "The crystal's structure or ground state is in some doubt; see the notes after the results.", "values": {"filled_shells": {"C 2p": {"electrons_per_atom": 2.8, "centre_eV": -5.52, "lower_mark_eV": -9.5, "upper_mark_eV": -1.9}, "H 1s": {"electrons_per_atom": 0.6, "centre_eV": -6.19, "lower_mark_eV": -9.8, "upper_mark_eV": -3.7}, "O 2p": {"electrons_per_atom": 4.6, "centre_eV": -4.12, "lower_mark_eV": -8.4, "upper_mark_eV": -1.7}, "N 2p": {"electrons_per_atom": 2.8, "centre_eV": -6.89, "lower_mark_eV": -9.6, "upper_mark_eV": -1.7}, "Cl 3p": {"electrons_per_atom": 5.7, "centre_eV": -1.6, "lower_mark_eV": -2.4, "upper_mark_eV": -1.5}}, "shares_within_0.3_eV_of_the_valence_band_top_percent": {"C 2p": 50, "N 2p": 34, "O 2p": 10, "H 1s": 3, "Cl 3p": 1, "the rest": 3}, "shares_within_0.3_eV_of_the_conduction_band_bottom_percent": {"O 2p": 38, "N 2p": 31, "C 2p": 27, "H 1s": 1, "the rest": 3}, "shares_of_the_highest_filled_state_percent": {"C 2p": 54, "N 2p": 30, "O 2p": 12, "H 1s": 2, "the rest": 2}, "shares_of_the_lowest_empty_state_percent": {"O 2p": 36, "C 2p": 30, "N 2p": 30, "H 1s": 1, "the rest": 3}}, "structure": {"cell": {"a": 7.218, "b": 9.093, "c": 9.534, "alpha": 109.63, "beta": 90.9, "gamma": 96.48}, "sites": [["C", "2i", 0.1136, 0.4033, 0.3219], ["C", "2i", 0.2093, 0.4971, 0.1145], ["C", "2i", 0.2218, 0.0555, 0.5983], ["C", "2i", 0.2405, 0.9469, 0.6705], ["C", "2i", 0.2569, 0.0186, 0.4475], ["C", "2i", 0.2898, 0.8017, 0.5916], ["C", "2i", 0.3058, 0.873, 0.3683], ["C", "2i", 0.3035, 0.4763, 0.4008], ["C", "2i", 0.3218, 0.7593, 0.4378], ["C", "2i", 0.3957, 0.566, 0.2007], ["H", "2i", -0.0073, 0.3205, 0.1075], ["H", "2i", 0.0114, 0.4866, 0.3552], ["H", "2i", 0.0647, 0.2963, 0.3448], ["H", "2i", 0.1107, 0.584, 0.1415], ["H", "2i", 0.2047, 0.266, 0.1223], ["H", "2i", 0.224, 0.4546, -0.0052], ["H", "2i", 0.2177, 0.9772, 0.7882], ["H", "2i", 0.244, 0.1028, 0.3916], ["H", "2i", 0.2928, 0.5054, 0.5202], ["H", "2i", 0.3057, 0.7221, 0.6522], ["H", "2i", 0.2941, 0.0058, 0.0766], ["H", "2i", 0.3264, 0.8468, 0.2507], ["H", "2i", 0.4033, 0.3907, 0.3662], ["H", "2i", 0.4517, 0.1455, 0.1122], ["H", "2i", 0.4566, 0.6644, 0.1689], ["H", "2i", 0.4936, 0.478, 0.1739], ["O", "2i", 0.1273, 0.2313, 0.8114], ["O", "2i", 0.1508, 0.3003, 0.6147], ["O", "2i", 0.3236, 0.1176, 0.1352], ["N", "2i", 0.1269, 0.3612, 0.1574], ["N", "2i", 0.1641, 0.2036, 0.6791], ["N", "2i", 0.3717, 0.6137, 0.3608], ["Cl", "2i", 0.2895, 0.7588, 0.9453]], "relaxed_in": "r²SCAN+rVV10", "starting_structure": "a measured one from the Crystallography Open Database"}, "ground_state": {"method": "r²SCAN+rVV10", "program": "our DFT code", "energy_above_hull_meV_per_atom": 255, "magnetic_order": "none"}, "notes_on_the_results": {"notes": ["The remaining notes are on the crystal's structure and ground state.", "Its volume ends 6% smaller than in the measured structure from which it began. The calculation leaves out thermal and zero-point expansion.", "In our tests on crystals of molecules, so narrow a gap in r²SCAN+rVV10 was typically 25 to 40% narrower than HSE06's, which may itself be too narrow."]}, "run_times": {"this_property": ["Our DFT code, r²SCAN+rVV10 single point with density of states (66 atoms, 36 k-points, 392-point k-mesh for the density of states): 2.2 min on 16 vCPUs (AMD EPYC)."]}}